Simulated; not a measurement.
{"formula": "Li2AlF6", "space_group": "P4_2/mnm", "property": "magnetic ground state among collinear orders", "method": {"name": "r²SCAN", "program": "dft", "known_error": "On oxides and halides that come out as metals without a U in our tests, it told rightly whether a magnet has a net moment or is an antiferromagnet in 25 of 44, and gave moments to 32 of 38 that have no magnetic order. Its competing phases and elements may have used any of our builds. Put on one zero, their energies agreed within 0.13 meV per atom in nine of ten, but about one magnetic run in fifty ended in another state."}, "notes": ["The moments are spins alone, and a site's is that within a sphere whose radius is about 0.4 of its atom's shortest bond.", "A label such as F1 counts that element's sites, in the structure's order.", "r²SCAN can give a metal moments that are too large, or that the real one lacks, and can choose the wrong order."], "caution": "Some of these results are doubtful; see the notes after them.", "structure": {"cell": {"a": 4.527, "c": 8.717}, "sites": [["Li", "4e", 0, 0, 0.335], ["Al", "2a", 0, 0, 0], ["F", "4f", 0.281, 0.281, 0], ["F", "8j", 0.3078, 0.3078, 0.3496]], "relaxed_in": "r²SCAN", "starting_structure": "a calculated one from the Alexandria database"}, "values": {"magnetic_order": "ferromagnetic", "kind_of_order_is_decided_in_this_method": false, "net_moment_μB_per_formula_unit": 1.0, "magnetisation_T": 0.13, "site_moments_μB": {"F1": 0.2, "F2": 0.14}, "spin_polarisation_at_fermi_level_percent": -100, "whole_band_gap_of_the_insulating_spin_eV": 10.11, "list_of_orders": [{"order": "parallel spins", "energy_meV_per_magnetic_atom": 0}, {"order": "spins opposed in none of the F1–F1 pairs at 2.80 Å, none at 3.23 Å and half at 4.92 Å", "energy_meV_per_magnetic_atom": 1.2}, {"order": "spins opposed in all of the F1–F1 pairs at 2.80 Å, half at 3.23 Å and half at 4.92 Å", "energy_meV_per_magnetic_atom": 2.2}, {"order": "spins opposed in none of the F1–F1 pairs at 2.80 Å, all at 3.23 Å and half at 4.92 Å", "energy_meV_per_magnetic_atom": 2.5}]}, "ground_state": {"method": "r²SCAN", "program": "dft", "energy_above_hull_meV_per_atom": 91}, "notes_on_the_results": {"notes": ["By their coarse meshes of k-points, the list's energies can be several meV off.", "The polarisation is averaged over about 0.1 eV, and is negative since it favours the minority spin.", "The magnetic order is undecided, since the lowest states are too close to rank with confidence. One of them has opposed spins and no net moment, and the values are for another.", "This is the lowest state found from ten collinear starts. The list's distances and energies, per F, are from rougher runs with fewer k-points, on the structure relaxed from parallel spins. With the full k-points, and relaxed only where that promised a gain, the best other state of short period (spins opposed in none of the pairs at 2.80 Å, none at 3.23 Å and all at 4.92 Å) lies 2.6 meV per F higher. An order that turns over less often, as with two layers up and two down, or unevenly, as with one spin in four, lies closer to parallel spins, at +1.3 meV per F with the full k-points, but isn't counted as the best other state. At least one more order whose period is longer than the shortest in its direction lies closer too, and isn't counted either. The list leaves out further states, from +2.5 up.", "It is a half-metal, with its gap in the majority spin. The crystal's carriers and moments are those of holes in its anions' p bands. A functional without exact exchange spreads such holes too far, and so can a hybrid on the same symmetric structure. A real crystal would probably trap them, on single anions or in bonds between two, and not be a magnetic metal."]}}